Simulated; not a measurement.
{"formula": "SnSe2", "space_group": "I-42d", "property": "dielectric response", "method": {"name": "r²SCAN perturbation theory for the field, and r²SCAN+rVV10 finite displacements for the vibrations, at 0 K", "program": "dft", "known_error": "In our tests against measurements, in r²SCAN, electronic permittivities of main-group and closed-shell compounds were typically 4% too high (65 crystals), and static ones under 20 were 4% off (85, mostly measured at room temperature)."}, "notes": ["In our tests on crystals that have gaps under 1.5 eV and no Pb or Bi, the electronic permittivity was up to 40% off.", "The indices and the reflectance, at normal incidence, hold well below the gap and above the vibrations, and the polarisability is by Clausius and Mossotti's relation. A single permittivity is a mean over directions, and the single index and the reflectance follow from the mean electronic permittivity. The principal indices are listed lowest first, and the birefringence is their spread.", "Tensors have x along a and y in the plane of a and b, and a Born tensor is that of the atom at its site's listed position, with a row for each direction of the field.", "The listed frequencies are harmonic, at Γ and transverse, with each degenerate set given once. Stability away from Γ wasn't calculated.", "The static permittivity is for a cell that keeps its shape, so it leaves out any part from a piezoelectric strain.", "The values leave out spin–orbit coupling.", "The remaining notes are on the crystal's structure and ground state.", "The gap in r²SCAN+rVV10 is typically 20 to 30% too narrow, by our tests."], "caution": "Some of these results are doubtful; see the notes after them.", "structure": {"cell": {"a": 5.818, "c": 10.801}, "sites": [["Sn", "4a", 0, 0, 0], ["Se", "8d", 0.2739, 0.25, 0.125]], "relaxed_in": "r²SCAN+rVV10", "starting_structure": "a calculated one from the Alexandria database"}, "values": {"static_permittivity": 11.1, "electronic_permittivity": 6.97, "ionic_permittivity": 4.14, "refractive_index": 2.64, "principal_refractive_indices": [2.594, 2.594, 2.731], "birefringence": 0.137, "reflectance_below_the_gap": 0.203, "electronic_polarisability_Å3_per_formula_unit": 14.5, "static_permittivity_tensor": [[10.6, 0, 0], [0, 10.6, 0], [0, 0, 12.1]], "electronic_permittivity_tensor": [[6.73, 0, 0], [0, 6.73, 0], [0, 0, 7.46]], "born_charges_e": [{"site": "Sn", "mean": 3.07, "tensor": [[2.88, -1.07, 0], [1.07, 2.88, 0], [0, 0, 3.44]]}, {"site": "Se", "mean": -1.53, "tensor": [[-0.93, 0, 0], [0, -1.95, -0.69], [0, -0.74, -1.72]]}], "infrared_active_frequencies_cm-1": [45, 81, 86, 217, 226, 244], "permittivity_that_each_adds": [1.52, 0.95, 0.17, 0.59, 0.83, 0.09], "other_optical_frequencies_cm-1": [74, 121, 172, 200, 229], "highest_polar_longitudinal_frequency_cm-1": 253}, "measured": ["Measured on SnSe2 (P-3m1): electronic permittivity 9.4 (along c, infrared reflectivity).", "Measured on SnSe2 (P-3m1): electronic permittivity 10.7 (in the basal plane, infrared reflectivity).", "Measured on SnSe2 (P-3m1): electronic permittivity 9.4 (along c).", "Measured on SnSe2 (P-3m1): refractive index 2.88 (along c).", "Measured on SnSe2 (P-3m1): refractive index 3.26 (at 589 nm, middle principal value).", "Measured on SnSe2 (CdI2 type, P-3m1): size of the birefringence 0.38 (single crystal, at 1000 nm).", "Measured on SnSe2 (P-3m1): static permittivity 10 (along c, infrared reflectivity).", "Measured on SnSe2 (P-3m1): static permittivity 23.2 (in the basal plane, infrared reflectivity)."], "ground_state": {"method": "r²SCAN+rVV10", "program": "dft", "energy_above_hull_meV_per_atom": 67, "magnetic_order": "none"}, "notes_on_the_results": {"notes": ["The least direct gap is only 1.49 eV in r²SCAN+rVV10, whose gaps are usually too narrow, so the electronic permittivity and the figures that grow with it may be too large. In our tests r²SCAN's ε∞ was 7% above measurement in GaAs, but 29% in Cu₂O, whose band edge has d states.", "Of the 4.14 that the ions add to the mean permittivity, 1.52 comes from the vibration at 45 cm⁻¹ (kinetic energy 90% Se), 0.95 from that at 81 cm⁻¹ (75% Se and 25% Sn) and 0.83 from that at 226 cm⁻¹ (58% Se and 42% Sn). The polar vibrations' mean frequency, weighted by what each adds and taken over inverse squares, is 66 cm⁻¹.", "The lowest optical vibration's kinetic energy is 90% Se, and the highest one's 51% Se and 49% Sn.", "The remaining notes are on the crystal's structure and ground state.", "The crystal lies 67 meV per atom above another structure of this formula, a measured one (COD 1548807) in space group P-3m1."]}, "run_times": {"this_property": ["r²SCAN+rVV10 finite-difference Γ-point phonons with their ground state (6 atoms, 147 k-points): 69 s on 16 vCPUs (Intel Xeon).", "r²SCAN DFPT permittivity and Born charges with their ground state (6 atoms, 147 k-points, further k-points of its own for the field's response): 20 s on 16 vCPUs (AMD EPYC).", "Together these used 24 vCPU-minutes."]}}